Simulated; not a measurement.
{"formula": "Bi6MgNb3O18", "space_group": "P1", "property": "refractive index and optical absorption", "method": {"name": "r²SCAN by independent particles, moved to HSE06's gap, without excitons, local fields, phonons or spin–orbit coupling", "program": "dft", "known_error": "We have no test on magnets, and in our tests on 54 other crystals with direct gaps over 1.2 eV, it missed the refractive index measured below the gap by 3% on average."}, "notes": ["Spin–orbit coupling, which is left out, widens the band gap by an estimated 0.08 eV, and may move the onsets by as much.", "The onsets share the error of HSE06's gap. We have no test on such magnets, and in our tests on 44 magnetic insulators of 3d metals HSE06 missed the measured gap by 0.7 eV on average.", "Coordinates of k are in the reciprocal axes of the conventional cell.", "The remaining notes are on the crystal's structure and ground state.", "r²SCAN can choose the wrong magnetic order, or give one to a crystal that really has none."], "caution": "Some of these results are doubtful; see the notes after them.", "structure": {"cell": {"a": 5.419, "b": 5.507, "c": 13.266, "alpha": 90.53, "beta": 101.63, "gamma": 89.78}, "sites": [["Bi", "1a", 0, 0, 0], ["Bi", "1a", 0.0309, 0.5197, 0.196], ["Bi", "1a", 0.2471, 0.5107, 0.623], ["Bi", "1a", 0.4319, 0.4578, 0.9973], ["Bi", "1a", 0.5773, 0.9964, 0.1995], ["Bi", "1a", 0.7494, 0.0205, 0.6192], ["Mg", "1a", 0.332, 0.072, 0.7781], ["Nb", "1a", 0.1611, 0.0618, 0.434], ["Nb", "1a", 0.6564, 0.5651, 0.4313], ["Nb", "1a", 0.8243, 0.5766, 0.7821], ["O", "1a", 0.0106, 0.3143, 0.7251], ["O", "1a", 0.0915, 0.7856, 0.7218], ["O", "1a", 0.2338, 0.2763, 0.103], ["O", "1a", 0.2595, 0.7697, 0.1037], ["O", "1a", 0.3262, 0.0966, 0.9266], ["O", "1a", 0.3262, 0.1236, 0.6029], ["O", "1a", 0.3715, 0.3675, 0.4244], ["O", "1a", 0.4616, 0.8784, 0.4325], ["O", "1a", 0.5168, 0.4064, 0.7727], ["O", "1a", 0.6661, 0.8966, 0.7709], ["O", "1a", 0.6373, 0.6094, 0.6006], ["O", "1a", 0.6685, 0.5882, 0.2958], ["O", "1a", 0.7396, 0.2764, 0.1077], ["O", "1a", 0.7705, 0.7749, 0.1086], ["O", "1a", 0.9125, 0.3148, 0.479], ["O", "1a", 0.977, 0.8007, 0.4851], ["O", "1a", 0.968, 0.5688, 0.9189], ["O", "1a", 1.0097, 0.055, 0.2988]], "relaxed_in": "r²SCAN", "starting_structure": "a guess, made by putting other elements into another crystal's structure, and relaxing or resizing it with learned potentials"}, "values": {"refractive_index_at_long_wavelengths": 2.46, "electronic_permittivity": 6.03, "refractive_index_at_589_nm": 2.63, "refractive_index_at_589_nm_by_polarisation": {"at 30° from c": 2.47, "at 12° from b": 2.61, "at 21° from a": 2.81}, "birefringence_at_long_wavelengths": 0.134, "birefringence_at_589_nm": 0.337, "abbe_number": null, "onset_of_direct_absorption_at_1_per_μm_eV": 1.03, "onset_above_band_gap_eV": 0.18, "onset_of_direct_absorption_at_10_per_μm_eV": 4.59, "direct_absorption_at_589_nm_per_μm": 5.7, "efficiency_of_an_ideal_solar_cell_0.5_μm_thick_by_direct_absorption_percent": 22.2}, "ground_state": {"method": "r²SCAN", "program": "dft", "energy_above_hull_meV_per_atom": 24, "magnetic_order": "ferromagnetic", "kind_of_order_is_decided_in_this_method": false}, "notes_on_the_results": {"notes": ["Every transition is moved up by 0.61 eV, which makes the least direct gap 1.00 eV, as in HSE06. The band gap in HSE06 is 0.85 eV, and without phonons nothing is absorbed between the two.", "The transition across r²SCAN's least direct gap, at the zone-boundary point k = (0.5, 0.5, −0.5), is weak: its Kane energy 2|p|²/m is 0.02 eV, as a mean over polarisations. No transition at that point up to 3.0 eV higher has a mean Kane energy of 1 eV.", "Some polarisation reaches 1 per μm at 1.00 eV, and at 1.18 eV all of them do, a spread of 0.17 eV. The first polarisation lies at 42° from c and the last nearly perpendicular to the bc plane, 69° apart. In between, the strongest absorption falls back to 2.0 per μm, at 1.13 eV.", "Up to 8 eV, the mean ε₂, smoothed by 0.1 eV, has peaks of 1.3 at 1.3 eV, 1.5 at 2.3 eV and 7.8 at 6.5 eV.", "Light of 589 nm lies above the direct gap, so the index there is the real part of a complex one, which we haven't tested and which can change fast with the wavelength. The mean index doesn't rise from 656 nm to 486, where it is 2.54 and 2.41, so it has no Abbe number.", "Sunlight (AM1.5G) offers 52.3 mA/cm² above the band gap of 0.85 eV, of which a film 500 nm thick on a mirror, with no reflection at its front, absorbs 43.0 by direct transitions. With only the radiative loss of a perfect absorber with that gap, a film's efficiency would be 22.2%. That is as uncertain as the absorption near the edge.", "The shift exceeds the gap that it corrects, so the strength of the absorption near the edge is uncertain. Where that absorption is strong, the index is uncertain too, even at long wavelengths. In a magnet one shift for all transitions is crude, and those within an ion's own shell, which colour many such crystals, are missing. If p, d or f levels of Bi form a band edge, spin–orbit coupling mixes them, which can brighten a weak or forbidden transition, though not one that parity forbids, and can shrink the spread between polarisations.", "The remaining notes are on the crystal's structure and ground state.", "The magnetic order is undecided, since the lowest states are too close to rank with confidence.", "In r²SCAN, a gap as narrow as this crystal's is often half the real one, or less."]}, "run_times": {"this_property": ["HSE06 single point with band energies (28 atoms, 24 k-points, bands at 6 k-points, spin-polarised): 2.5 min on 16 vCPUs (AMD EPYC).", "PBEsol+U single point (28 atoms, 9 k-points, spin-polarised): 26 s on 4 vCPUs (AMD EPYC).", "HSE06 single point (28 atoms, 24 k-points, spin-polarised): 93 s on 16 vCPUs (AMD EPYC).", "r²SCAN single point with independent-particle optics (28 atoms, 120 k-points, 223 bands, k·p interpolation between the k-points, spin-polarised): 4.9 min on 16 vCPUs (AMD EPYC).", "r²SCAN single point with independent-particle optics (28 atoms, 120 k-points, 1 k-point for the optics, 48 empty bands, spin-polarised): 3.1 min on 16 vCPUs (AMD EPYC).", "Together these used 3.3 vCPU-hours."]}}